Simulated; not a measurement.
{"property": "how strain changes a point defect's energies", "host": "rock-salt TiC", "formula": "TiC", "defect": "Nb on a site of Ti", "symbol": "Nb_Ti", "method": "Plane-wave PAW DFT in our DFT code, in a supercell of 128 sites with 6×6×6 k-points, Methfessel–Paxton smearing of 0.2 eV and the defect's own symmetry, at 0 K and without vibrations, dispersion or spin–orbit coupling. It started on that site and was rattled and relaxed, and no other site was searched. PBEsol relaxed the atoms to 0.005 eV/Å without strain, and to 0.01 at each strain of the series. r²SCAN and RPBE each moved the atoms again, without strain. Each method has its own lattice and elastic constants, and its cutoff's middle is 390 eV in PBEsol, 450 eV in r²SCAN and 390 eV in RPBE. Each relaxed cell was searched for lower electronic states of that symmetry. A strained one starts from the unstrained structure and magnetic order, so another form may come lower under strain. Dipoles come from the stress less the perfect supercell's, averaged over the defect's own symmetry.", "known_error": "On about 4×4×4 k-points the main method (PBEsol, or RPBE in Fe, Co and Ni) missed 63 measured volumes of solutes and vacancies in elemental metals by just over 25% of their mean size on average, with every clear sign right, which narrowly fails a mark that was set beforehand. It was worst in iron and for both vacancies that were checked, whose contractions came out about twice the measured ones. No compound was checked. The series' departures from straight lines depend on the k-mesh, and are unsure.", "definitions": "Strain and stress are positive in tension. The conventional cell's a lies along x and its b in the plane of x and y, and tensors are listed as xx, yy, zz, yz, xz and xy. The elastic dipole is minus the formation energy's slope in the strain, with the atoms' chemical potentials fixed. The relaxation volume is that energy's slope in the pressure, where 1 Å³ is 6.24 meV/GPa. It's the crystal's change of volume at a fixed number of sites. An atom's listed neighbours are only its nearest, and may leave out bonds that are over about a tenth longer. Under biaxial strain the crystal is a film on the named plane with a free face, and under uniaxial stress a bar along the named direction with free sides, both by linear elasticity.", "notes": [], "host_crystal": {"space_group": "Fm-3m", "a_b_c_Å": {"PBEsol": [4.293, 4.293, 4.293], "r²SCAN": [4.327, 4.327, 4.327], "RPBE": [4.359, 4.359, 4.359]}, "volume_per_atom_Å3": {"PBEsol": 9.89, "r²SCAN": 10.13, "RPBE": 10.36}, "bulk_modulus_GPa": {"PBEsol": 268, "r²SCAN": 263, "RPBE": 238}, "elastic_constants_in_PBEsol_GPa": {"C11": 556, "C12": 124, "C44": 173}}, "structure_in_PBEsol": {"point_group_within_0.04_Å": "m-3m", "in_words": "One Nb has 6 C at 2.17 Å, and lies on a site of Ti, which in the perfect crystal has 6 neighbours at a mean 2.15 Å.", "nearest_atoms_Å": ["Nb 0.00 0.00 0.00", "C 2.17 0.00 0.00", "C 0.00 0.00 -2.17", "C 0.00 0.00 2.17", "C 0.00 -2.17 0.00", "C 0.00 2.17 0.00", "C -2.17 0.00 0.00"]}, "Bader_charges_and_volumes_in_PBEsol": "Nb +1.77 e and 10.6 Å³; the perfect host's C -1.66 e and 11.8 Å³; the perfect host's Ti +1.66 e and 8.0 Å³", "elastic_dipole_eV": {"PBEsol": [4.1, 4.1, 4.1, 0.0, 0.0, 0.0], "r²SCAN": [4.0, 4.0, 4.0, 0.0, 0.0, 0.0], "RPBE": [3.4, 3.4, 3.4, 0.0, 0.0, 0.0]}, "relaxation_volume_Å3": {"PBEsol": 2.5, "r²SCAN": 2.4, "RPBE": 2.3}, "slopes_of_the_formation_energy": {"meV_per_%_of_biaxial_strain": {"(0 0 1)": {"PBEsol": -64, "r²SCAN": -60, "RPBE": -52}}, "meV_per_%_of_strain_under_uniaxial_stress": {"[1 0 0]": {"PBEsol": -26, "r²SCAN": -24, "RPBE": -21}}}, "agreement_of_the_methods": "Each of the defect's volumes and slopes has 3 methods. Of the 3 that aren't close to zero, they agree on every sign, and their range is a median 20% of the largest size. With PBEsol in VASP at 600 eV, on the same lattice, elastic constants and k-points, the relaxation volume of the defect is 2.5 Å³ against 2.5, which differs by 1% of the host's volume per atom. Its dipole's components change by up to 0.1 eV and its principal values by 0.1, of at most 4.1.", "series_in_PBEsol": {"hydrostatic_pressure": {"volume_change_%": [-1.5, 0.0, 1.5], "pressure_GPa": [4.15, 0.0, -3.89], "defect": {"change_in_formation_energy_meV": [64, 0, -60], "mean_distance_from_Nb_to_its_6_nearest_C_Å": [2.161, 2.17, 2.18]}}, "biaxial_strain_on_(0 0 1)": {"strain_%": [-2.0, -1.0, 0.0, 1.0, 2.0], "stress_GPa": [-14.02, -6.61, 0.0, 5.9, 11.16], "volume_change_per_unit_strain": 1.55, "defect": {"change_in_formation_energy_meV": [152, 70, 0, -58, -106], "mean_distance_from_Nb_to_its_6_nearest_C_Å": [2.151, 2.161, 2.17, 2.18, 2.19]}}, "uniaxial_stress_along_[1 0 0]": {"strain_%": [-1.0, 0.0, 1.0], "stress_GPa": [-5.38, 0.0, 4.84], "volume_change_per_unit_strain": 0.64, "defect": {"change_in_formation_energy_meV": [29, 0, -24], "mean_distance_from_Nb_to_its_6_nearest_C_Å": [2.166, 2.17, 2.174]}}}, "run_times": ["PBEsol relaxation, in our DFT code (128 atoms): 31 s on 32 vCPUs (Intel Xeon).", "PBEsol relaxation and search for lower states of the perfect supercell, in our DFT code (128 atoms): 54 s on 32 vCPUs (AMD EPYC).", "PBEsol relaxation and search for lower states, in our DFT code (128 atoms): 363 s on 32 vCPUs (Intel Xeon).", "PBEsol relaxations and searches for lower states under strain of the perfect supercell, in our DFT code, 3 runs (128 atoms): 163 to 793 s each on 32 vCPUs (AMD EPYC).", "PBEsol relaxations and searches for lower states under strain, in our DFT code, 3 runs (128 atoms): 455 to 1,142 s each on 32 vCPUs (AMD EPYC, Intel Xeon).", "r²SCAN relaxation and search for lower states of the perfect supercell, in our DFT code (128 atoms): 128 s on 32 vCPUs (AMD EPYC).", "r²SCAN relaxation and search for lower states, in our DFT code (128 atoms): 542 s on 32 vCPUs (Intel Xeon).", "RPBE relaxation and search for lower states of the perfect supercell, in our DFT code (128 atoms): 79 s on 32 vCPUs (AMD EPYC).", "RPBE relaxation and search for lower states, in our DFT code (128 atoms): 261 s on 32 vCPUs (AMD EPYC)."]}